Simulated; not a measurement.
{"material": "amorphous Si₄₂Al₄₀Zr₁₈ oxide", "family": "silicate glasses and oxynitrides", "design": {"base": "Si", "second": "Al", "second_percent": 40, "third": "Zr", "third_percent": 18, "fourth": null, "fourth_percent": 0, "nitrogen": 0}, "nominal_atomic_percent": {"Al": 14.29, "O": 64.29, "Si": 15.0, "Zr": 6.43}, "method": "One cell of this glass, which learned potentials quenched from the melt and DFT then relaxed. One cell's values scatter about the glass's. Springs kept the hot anions from pairing. So fast a quench leaves more disorder than a real glass has, and the composition may really crystallise or unmix. VASP then calculated the cells in r²SCAN+rVV10 at one k-point, without spin. A cell counts as relaxed if no force is over 0.15 eV/Å. A learned potential proposes how the ions follow a strain or a field, and directions in which it slides are pinned. That can leave one cell's modulus a fifth too high. The moduli are Voigt's averages, an upper bound. Neighbours are counted within 1.32 times the cation's usual distance to its three nearest anions, and their means are over the cations. The mean bond length averages each kind of bond's median. The formation energy is from the elements' crystals and molecules, whose runs had their own cutoff and k-meshes, with no correction. The electrons' responses are plain r²SCAN's. The spectrum is of independent electrons on a finer mesh, with the empty bands raised by HSE06's shift. Tauc's line is fitted where α is 30,000 to 200,000 per cm, and no gap is given where it ends well below the cells' lowest transitions. The index is at 633 nm, from ε∞ in a finite field, with that spectrum's dispersion.", "check_against_measurements": {"summary": "Against measurements on dense films and bulk glasses of oxides and oxynitrides, this method's mean error, and its root-mean-square error in a change, were: density 1% low and 5% (45 cases); Young's modulus 18% low and 21% (29 cases); index 1% high and 3% (34 cases); dielectric constant κ 3% low and 37% (76 cases); Tauc gap 13% low and 23% (31 cases, and 1 with no value). Over amorphous materials of all sorts, they were 1% high and 2% for 50 bond lengths, and 1% high and 13% for 53 coordination numbers. No formation energy or thermal conductivity was compared.", "properties": {"density": {"bar": "met", "least_change_taken_as_resolved": "12%"}, "Young's modulus": {"bar": "missed, with an error in a change of 21% (23% among films), against a bar of 11% and 64% for predicting no change", "least_change_taken_as_resolved": "26%"}, "refractive index": {"bar": "missed, with an error in a change of 4.1% among films, against a bar of 3.5% and 19% for predicting no change", "least_change_taken_as_resolved": "7%"}, "dielectric constant κ": {"bar": "missed, with an error in a change of 37% (45% among films), against a bar of 15% and 90% for predicting no change", "least_change_taken_as_resolved": "57%"}, "Tauc gap": {"bar": "missed, with an error in a change of 23%, against a bar of 9% and 39% for predicting no change", "least_change_taken_as_resolved": "26%"}, "mean bond length": {"bar": "missed, with an error in a change of 2.7% among films, against a bar of 2% and 22% for predicting no change", "least_change_taken_as_resolved": "4%"}, "mean coordination number": {"bar": "missed, with an error in a change of 13% (15% among films), against a bar of 10% and 69% for predicting no change", "least_change_taken_as_resolved": "17%"}}}, "atoms_in_the_cell": {"Al": 14, "O": 63, "Si": 15, "Zr": 6}, "density_g_per_cm3": 3.132, "youngs_modulus_gpa": 103.26, "mean_coordination": 4.657, "mean_bond_length_angstrom": 1.831, "formation_energy_ev_per_atom": -3.151, "bulk_modulus_gpa": 75.914, "shear_modulus_gpa": 40.549, "failures": [], "structure_from_the_learned_potential": {"cubic_cell_side_angstrom": 10.833, "positions_angstrom": {"Al": [[2.566, 9.488, 7.793], [9.335, 0.054, 5.755], [4.183, 8.179, 10.168], [10.026, 9.307, 3.213], [2.728, 6.714, 5.698], [6.884, 8.736, 5.833], [5.85, 1.436, 1.307], [6.468, 4.513, 7.804], [4.393, 1.205, 7.018], [6.254, 0.443, 4.814], [3.094, 1.948, 4.471], [0.313, 7.199, 8.944], [7.563, 1.675, 7.365], [0.542, 1.206, 3.575]], "O": [[6.705, 8.648, 7.551], [3.5, 2.56, 6.239], [0.86, 6.065, 7.752], [3.411, 7.063, 0.501], [9.97, 2.39, 3.87], [10.272, 4.027, 8.87], [1.681, 6.588, 2.238], [7.778, 10.219, 5.427], [4.308, 5.252, 2.255], [6.162, 10.713, 2.259], [1.605, 0.262, 8.401], [3.533, 10.568, 6.726], [1.556, 2.808, 3.932], [0.514, 3.8, 6.494], [8.937, 2.245, 10.344], [8.76, 4.191, 4.893], [4.51, 0.843, 4.409], [5.247, 8.887, 0.633], [4.234, 3.643, 4.238], [6.089, 1.181, 6.564], [4.229, 0.521, 0.886], [1.363, 5.971, 4.767], [6.194, 2.01, 10.533], [0.796, 8.832, 8.471], [10.227, 10.713, 4.258], [8.462, 8.534, 3.13], [7.97, 0.548, 8.583], [4.891, 7.275, 8.917], [10.064, 9.438, 1.433], [10.119, 10.513, 7.227], [8.817, 1.772, 6.09], [10.207, 10.798, 9.981], [1.37, 2.075, 10.489], [7.793, 3.294, 8.178], [2.583, 8.325, 6.429], [0.462, 8.294, 3.805], [7.077, 6.074, 7.959], [9.487, 7.003, 9.257], [0.26, 0.917, 1.866], [7.25, 1.809, 4.085], [5.295, 4.032, 8.969], [1.891, 4.687, 0.493], [10.142, 5.851, 3.417], [5.826, 3.977, 6.301], [8.643, 6.923, 1.069], [3.752, 9.343, 2.673], [3.425, 9.513, 9.347], [1.621, 10.16, 0.298], [3.65, 7.448, 4.338], [6.342, 7.426, 2.464], [8.235, 4.865, 10.29], [5.452, 2.817, 2.161], [5.504, 9.506, 4.997], [3.662, 2.891, 10.65], [2.065, 0.419, 4.278], [4.329, 1.481, 8.76], [7.883, 10.585, 0.31], [6.584, 4.876, 3.425], [7.453, 7.196, 5.203], [3.523, 5.306, 6.297], [2.021, 3.949, 8.772], [0.997, 7.008, 10.498], [7.172, 7.544, 10.071]], "Si": [[0.717, 4.473, 7.944], [6.44, 7.424, 8.529], [8.455, 6.493, 10.339], [5.226, 4.139, 2.976], [4.296, 3.992, 5.867], [0.174, 10.344, 8.506], [1.955, 6.294, 0.663], [4.991, 2.685, 9.71], [8.841, 3.61, 9.459], [0.173, 10.584, 0.8], [2.152, 3.469, 10.314], [8.517, 2.601, 4.635], [8.563, 0.677, 10.035], [4.777, 10.056, 1.688], [0.673, 6.758, 3.498]], "Zr": [[7.919, 6.349, 3.592], [7.626, 8.718, 1.297], [2.776, 0.644, 10.169], [4.363, 7.195, 2.48], [3.486, 9.676, 4.82], [0.096, 4.138, 4.631]]}}, "structure_relaxed_by_dft": {"cubic_cell_side_angstrom": 10.767, "positions_angstrom": {"Al": [[2.506, 9.436, 7.751], [9.24, 0.074, 5.736], [4.162, 8.105, 10.101], [9.934, 9.269, 3.217], [2.735, 6.653, 5.693], [6.837, 8.643, 5.788], [6.16, 1.25, 1.13], [6.417, 4.524, 7.699], [4.327, 1.19, 6.987], [6.202, 0.4, 4.749], [3.094, 1.918, 4.386], [0.301, 7.17, 8.919], [7.461, 1.693, 7.341], [0.526, 1.215, 3.567]], "O": [[6.735, 8.635, 7.521], [3.517, 2.538, 6.136], [0.929, 6.066, 7.732], [3.391, 6.957, 0.453], [9.9, 2.388, 3.87], [10.203, 4.118, 8.801], [1.772, 6.521, 2.269], [7.711, 10.139, 5.375], [4.401, 5.115, 2.134], [6.15, 10.467, 2.354], [1.557, 0.29, 8.395], [3.438, 10.519, 6.678], [1.559, 2.808, 3.882], [0.552, 3.775, 6.455], [8.951, 2.338, 10.27], [8.725, 4.212, 4.875], [4.47, 0.773, 4.318], [5.206, 8.781, 0.654], [4.3, 3.528, 4.101], [6.014, 1.157, 6.523], [4.346, 0.476, 0.811], [1.337, 5.975, 4.789], [6.203, 2.084, 10.33], [0.759, 8.798, 8.438], [10.155, 10.661, 4.264], [8.398, 8.453, 3.2], [7.88, 0.575, 8.57], [4.881, 7.238, 8.831], [9.841, 9.438, 1.429], [10.005, 10.469, 7.212], [8.731, 1.788, 6.085], [10.047, 10.745, 9.964], [1.364, 2.032, 10.466], [7.732, 3.322, 8.122], [2.561, 8.255, 6.408], [0.507, 8.296, 3.712], [7.074, 6.055, 7.945], [9.41, 7.012, 9.242], [0.191, 0.934, 1.868], [7.207, 1.783, 4.063], [5.168, 4.023, 8.774], [1.796, 4.639, 0.519], [10.12, 5.833, 3.356], [5.891, 3.954, 6.159], [8.547, 6.88, 1.158], [3.651, 9.24, 2.632], [3.376, 9.439, 9.306], [1.546, 10.074, 0.326], [3.626, 7.356, 4.306], [6.285, 7.357, 2.506], [8.15, 4.886, 10.263], [5.615, 2.615, 2.037], [5.436, 9.403, 5.001], [3.655, 2.922, 10.629], [2.033, 0.413, 4.229], [4.23, 1.479, 8.719], [7.662, 0.153, 0.492], [6.662, 4.724, 3.275], [7.351, 7.074, 5.19], [3.574, 5.235, 6.183], [2.02, 3.903, 8.736], [0.922, 6.991, 10.505], [7.131, 7.574, 10.058]], "Si": [[0.749, 4.47, 7.894], [6.441, 7.415, 8.496], [8.396, 6.504, 10.348], [5.32, 3.955, 2.813], [4.353, 3.932, 5.725], [0.125, 10.308, 8.489], [1.923, 6.243, 0.668], [4.926, 2.716, 9.618], [8.777, 3.684, 9.38], [0.099, 10.534, 0.806], [2.129, 3.433, 10.283], [8.444, 2.614, 4.623], [8.461, 0.815, 10.011], [4.731, 9.961, 1.716], [0.708, 6.744, 3.482]], "Zr": [[7.907, 6.244, 3.578], [7.492, 8.681, 1.418], [2.775, 0.609, 10.154], [4.309, 7.053, 2.449], [3.432, 9.591, 4.777], [0.111, 4.13, 4.596]]}}, "run_times": ["melt and quench on the learned potential PET-MAD-S 1.6 (with VASP's single points, to correct its pressure), 6 runs (98 to 101 atoms): 6,083 to 6,692 s each on 4 vCPUs (AMD EPYC).", "r²SCAN+rVV10 relaxation in VASP, 6 runs (98 to 101 atoms): 230 to 1,071 s each on 16 vCPUs (AMD EPYC, Intel Xeon).", "r²SCAN response to a field in VASP, 4 runs (98 to 101 atoms): 1,531 to 2,083 s each on 16 vCPUs (AMD EPYC).", "r²SCAN+rVV10 force constants in VASP, 4 runs (98 to 101 atoms): 550 to 660 s each on 16 vCPUs (AMD EPYC).", "r²SCAN+rVV10 elastic constants in VASP, 6 runs (98 to 101 atoms): 957 to 1,384 s each on 16 vCPUs (AMD EPYC).", "HSE06 levels in VASP, 4 runs (98 to 101 atoms): 111 to 201 s each on 16 vCPUs (AMD EPYC).", "r²SCAN optical spectrum in VASP, 4 runs (98 to 101 atoms): 650 to 847 s each on 16 vCPUs (AMD EPYC).", "r²SCAN response to a field in VASP (again, by damped steps, as the Born charges had missed their sum rule), 2 runs (98 to 101 atoms): 954 to 994 s each on 16 vCPUs (Intel Xeon)."]}